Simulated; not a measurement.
{"property": "binding of a point defect to a dislocation", "host": "SiC", "host_structure": "4H", "dislocation": "basal 90° Shockley partial", "burgers_vector": "1/3⟨1-100⟩, 1.78 Å long", "line": "⟨11-20⟩", "glide_plane": "(0001)", "core": "C core", "form": "glide set, with the single-period reconstruction, which in r²SCAN lies 0.08 eV/Å above the lowest form found", "defect": "Si vacancy", "series": ["Substitutes for Si, and its vacancy, at the basal 90° Shockley partial (C core; single period) in 4H-SiC, by defect", "Si vacancy at the dislocations of 4H-SiC, by dislocation"], "definition": "The defect's energy in the perfect crystal less that at its best place found at the core, each over the same cell without it, so that a positive value means attraction. The defect is defined by the atoms added and removed, and may take any shape. The main value has the Fermi level at the middle of each method's own gap, and on each side the charge that HSE06 makes stable there, among those found. The cores' own bands keep their filling.", "cell": "A periodic cell of 896 atoms, 12.3 Å long along the line, has two straight dislocations of opposite sign, joined by a ribbon of single Shockley stacking fault. Each lies 19 Å from the nearest other, and the cell was strained to cancel its mean stress, except along the line. The two cores are chemically unlike. One dislocation takes the defect.", "method": "Plane-wave PAW DFT in our DFT code, at 0 K, with no vibrations or spin–orbit coupling. Every run has a cutoff of 330 eV (the middle of its fade, and below the program's default for many elements) and Gaussian smearing of 0.01 eV. r²SCAN relaxed the structures, at its own lattice. The values in HSE06 and a dielectric-dependent r²SCAN hybrid (15.1% exact exchange, which is 1/ε∞ in r²SCAN) are single points on those. Each supercell's energy follows our DFT code's search for lower electronic states, magnetic ones included. The reference is a perfect supercell of 896 atoms with the same length along the line. Forces are under 0.02 eV/Å, at the k-point (¼, ¼, ¼). Charged cells have Kumagai and Oba's correction, with r²SCAN's static permittivity (a mean of 10.0), and the two cells are aligned by the potential at the atoms farthest from the cores. A charge counts only where our own test finds its carriers bound to the defect, and not spread through the cell or along a core. A carrier that only a hybrid's own relaxation would trap is missed.", "search": "At the core the learned potential PET-MAD made 56 relaxations, from unlike sites and from random leaps. At each charge of the main search another learned potential relaxed 36 starts. In 116 more in all, a neighbour had filled the vacancy. DFT relaxed 39 structures: the lowest of those and some sites picked for their strain or bonding, and at other charges its own lowest and some with a bond opened. The perfect crystal was searched likewise, with 21 in DFT.", "known_errors": "This kind of calculation missed its small check against measurements. In Si, r²SCAN binds neutral O 44% and neutral B 90% more strongly than measured, and neutral Au 53% more weakly, though measurements average over sites. A weaker check of sites, mostly against images of nitride alloys, passed with 9 of 10: in eight cases in GaN, AlN and diamond (four from one experiment) r²SCAN puts the solute on the observed side of the core, as its size alone would, and in GaN it picks the dislocation that gathers more Al, but not the one that gathers more Mg. Binding energies in other hosts, and the charge levels, are unchecked. In 15 repeats, a cell with 1.8 times the atoms changed r²SCAN's binding by 0.025 eV (3%) on average, and by up to 0.08 eV (20%) for a charged dopant in GaAs. In 5, a longer line changed it by 0.016 eV (1%) on average. In 29 random cases, two searches from different seeds, one twice as wide and neither with exchanges of atoms, gave main values within 0.05 eV in 25. For a vacancy and an interstitial in SiC they differed by 0.6 and 0.7 eV (19 and 66%). In 6 cases the energy at some charge differed by over 0.1 eV, so the other charges and the levels are less sure. On 67 bindings in 14 semiconductors, r²SCAN in VASP differed by 0.024 eV (2%) on average, and at most by 0.18 eV (43%), for Cu in InP. That leaves out five in which VASP ended in another spin state, and those in which it gave no value. In 58 tests of r²SCAN, PBEsol and RPBE on small cells, these settings gave forces within 0.5% of those at 600 eV with the default cores.", "doubts": ["Some of these results are doubtful; see the notes after them."], "charge": {"at_the_core": 0, "in_the_perfect_crystal": 1}, "binding_energy_eV": {"r²SCAN": 3.59, "HSE06": 3.47, "dielectric-dependent r²SCAN hybrid": 3.57}, "by_charge": {"+2": {"r²SCAN at the core": "1 Si + 3 C at 1.90–2.36 Å from the defect's middle, 0.0 μB", "r²SCAN in the perfect crystal": "3 Si + 1 C at 1.92–2.37 Å from the defect's middle, 0.0 μB", "binding_eV": {"r²SCAN": 3.02, "HSE06": 3.05}}, "+1": {"r²SCAN at the core": "2 Si + 2 C at 1.86–2.24 Å from the defect's middle, 1.0 μB", "r²SCAN in the perfect crystal": "3 Si + 1 C at 1.90–2.35 Å from the defect's middle, 1.0 μB", "binding_eV": {"r²SCAN": 3.13, "HSE06": 3.09}}, "0": {"r²SCAN at the core": "3 C at 0.55–1.48 Å from the defect's middle, 0.0 μB", "r²SCAN in the perfect crystal": "3 Si at 1.78–1.95 Å from the defect's middle, 2.0 μB", "binding_eV": {"r²SCAN": 4.02}}, "−1": {"r²SCAN at the core": "1 C + 2 Si at 1.66–1.96 Å from the defect's middle, 1.0 μB", "r²SCAN in the perfect crystal": "4 C at 2.04–2.05 Å from the defect's middle, 3.0 μB", "binding_eV": {"r²SCAN": 3.52, "HSE06": 3.85}}, "−2": {"r²SCAN at the core": "1 C + 2 Si at 1.83–2.01 Å from the defect's middle, 0.0 μB", "r²SCAN in the perfect crystal": "4 C at 2.04–2.07 Å from the defect's middle, 2.0 μB", "binding_eV": {"r²SCAN": 3.59, "HSE06": 3.78}}, "−3": {"r²SCAN at the core": "not calculated", "r²SCAN in the perfect crystal": "4 C at 2.06–2.08 Å from the defect's middle, 1.0 μB"}}, "charge_levels": {"about": "Transitions between the charges that count, in eV above the perfect crystal's valence edge, so with no shallow, hydrogen-like ones. HSE06 has only the charges that r²SCAN makes stable, or nearly so, in or near its gap, at the core or in the crystal. The core's are given only within the window in which the clean core stays neutral, as judged by the clean array's bands and by opening a bond to trap two carriers.", "r²SCAN": {"crystal's_gap": 2.61, "in_the_perfect_crystal": {"+2/+1": 0.93, "+1/−1": 1.42, "−1/−2": 2.01, "−2/−3": 2.33}, "window": [0.51, 2.07], "at_the_core": {"+2/+1": 0.83, "+1/0": 0.84, "0/−1": 1.61, "−1/−2": 1.94}, "binding_eV_with_the_Fermi_level_at_the_window's_ends": [3.02, 3.59]}, "HSE06": {"crystal's_gap": 3.14, "in_the_perfect_crystal": {"+2/+1": 1.31, "+1/−1": 2.05, "−1/−2": 2.41, "−2/−3": 2.68}, "window": [0.51, 2.61], "at_the_core": {"+2/0": 1.23, "0/−1": 2.14, "−1/−2": 2.48}, "binding_eV_with_the_Fermi_level_at_the_window's_ends": [3.05, 3.78]}}, "structures_in_r²SCAN": {"about": "Of the main states. Atoms are given in Å from the middle of the defect, with z along the line, and at the core y normal to (0001). The crystal's nearest neighbours are 1.89 Å apart.", "clean_core": {"period_ang": 3.08, "in_6.16_ang_of_line": {"rings_of_3_4_5_or_7_atoms": {"5": 2, "7": 6}, "atoms_without_their_four_usual_neighbours": {"C bonded to 1 C and 3 Si": 4}}, "shortest_and_longest_bonds_ang": {"Si–C": [1.82, 1.99], "C–C": [1.72, 1.72]}, "least_and_greatest_bond_angle_deg": [96, 134]}, "at_the_core": {"ang_from_the_core's_middle": 0.8, "side": "level with its middle", "clean_site's_Voronoi_volume_percent_over_the_crystal's": 2.1, "clean_site's_neighbours": {"C": 4}, "electron's_potential_energy_at_the_clean_site_over_the_far_atoms'_eV": -0.12, "nearest_atoms": "3 C at 0.55–1.48 Å from the defect's middle", "ang_off_its_site": 1.18, "host_atoms_that_moved_over_0.3_bonds": 2, "moment_added_to_the_cell_muB": 0.0, "atoms": ["C -0.01 0.00 -0.55", "C -1.03 0.90 -0.25", "C 1.48 0.06 -0.04", "Si -0.42 -1.73 -1.38", "Si -0.53 -1.70 1.62", "C -0.71 2.46 -0.08", "C -2.55 0.30 -0.16", "Si 1.99 -1.79 0.04", "C -1.32 -2.42 0.06", "Si 2.19 0.74 1.64", "Si 2.43 0.77 -1.49", "Si -0.99 0.53 2.74", "C 1.19 -2.40 1.60", "C 1.24 -2.47 -1.49", "C 1.60 0.10 -2.98", "Si -2.95 -1.66 -0.06"]}, "in_the_perfect_crystal": {"nearest_atoms": "3 Si + 1 C at 1.90–2.35 Å from the defect's middle", "moment_added_to_the_cell_muB": 1.0, "charge_correction_eV": 0.08, "shape": "An atom of the other element has filled the vacancy, which leaves an antisite and a vacancy of that element.", "atoms": ["Si 1.77 0.69 0.00", "Si -0.89 0.69 1.54", "Si -0.89 0.69 -1.55", "C 0.00 -2.35 0.00", "C 1.56 -2.54 0.00", "C -0.78 -2.53 -1.36", "C -0.78 -2.53 1.36", "C 2.61 0.00 -1.52", "C 2.61 0.00 1.52", "C -2.62 0.00 1.51", "C -2.62 0.00 -1.51", "C 0.01 0.00 -3.04", "C 0.01 0.00 3.04", "C 1.76 2.54 0.00", "C -0.88 2.54 1.53", "C -0.88 2.54 -1.53"]}}, "notes_on_the_results": {"doubts": ["This form of the core is metastable, and its atoms have moved, so part of the binding may be its own fall towards a lower form."]}, "run_times": ["r²SCAN relaxation of the host alone in the dipole's cell, with a search for lower electronic states, in our DFT code (896 atoms): 529 s on 32 vCPUs (AMD EPYC).", "a search of a defect's sites and shapes, with the learned potential PET-MAD, 2 runs (896 atoms): 206 to 428 s each on 16 vCPUs (AMD EPYC).", "r²SCAN relaxation of the defect in the dipole's cell, with a search for lower electronic states, in our DFT code, 17 runs (895 atoms): 691 to 7,255 s each on 32 vCPUs (AMD EPYC, Intel Xeon).", "relaxations with a learned potential, and not DFT, 21 runs (895 atoms): 8 to 22 s each on one shared H100.", "r²SCAN relaxation of the defect in the dipole's cell, with a search for lower electronic states, in our DFT code, 22 runs (895 atoms): 35 to 146 s each on one H100.", "HSE06 single point of the defect in the dipole's cell, with a search for lower electronic states, in our DFT code, 5 runs (895 atoms): 59 to 69 s each on one H100.", "HSE06 single point of the host alone in the dipole's cell, with a search for lower electronic states, in our DFT code (896 atoms): 61 s on one H200.", "r²SCAN relaxation of carriers that the clean core traps, in the dipole's cell, with a search for lower electronic states, in our DFT code, 2 runs (896 atoms): 3,020 to 3,118 s each on 32 vCPUs (AMD EPYC).", "dielectric-dependent r²SCAN hybrid single point of the defect in the dipole's cell, with a search for lower electronic states, in our DFT code (895 atoms): 95 s on one H100.", "dielectric-dependent r²SCAN hybrid single point of the host alone in the dipole's cell, with a search for lower electronic states, in our DFT code (896 atoms): 83 s on one H100.", "r²SCAN relaxation of the host alone in the perfect supercell, with a search for lower electronic states, in our DFT code (896 atoms): 455 s on 32 vCPUs (AMD EPYC).", "r²SCAN relaxation of the defect in the perfect supercell, with a search for lower electronic states, in our DFT code, 19 runs (895 atoms): 672 to 6,357 s each on 32 vCPUs (AMD EPYC).", "r²SCAN relaxation of the defect in the perfect supercell, with a search for lower electronic states, in our DFT code, 2 runs (895 atoms): 140 to 204 s each on one H100.", "HSE06 single point of the defect in the perfect supercell, with a search for lower electronic states, in our DFT code, 2 runs (895 atoms): 60 to 63 s each on one H100.", "HSE06 single point of the host alone in the perfect supercell, with a search for lower electronic states, in our DFT code (896 atoms): 61 s on one H200.", "HSE06 single point of the defect in the perfect supercell, with a search for lower electronic states, in our DFT code, 3 runs (895 atoms): 65 to 100 s each on one H200.", "dielectric-dependent r²SCAN hybrid single point of the defect in the perfect supercell, with a search for lower electronic states, in our DFT code (895 atoms): 86 s on one H100.", "dielectric-dependent r²SCAN hybrid single point of the host alone in the perfect supercell, with a search for lower electronic states, in our DFT code (896 atoms): 88 s on one H100."]}